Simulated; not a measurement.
{"formula": "Y2NbRu2", "space_group": "Immm", "property": "orbital make-up of the electronic states", "method": {"name": "r²SCAN, with Löwdin's projections of the states", "program": "our DFT code", "known_error": "In our tests on 61 crystals, our DFT code and VASP agreed within 0.05 eV on a centre and 1 point on a share nine times in ten, but another choice of orbitals often changes a share by 10 to 60% of itself, and typically moves a centre by 0.1 eV, or by 0.3 for an early metal's d and 0.7 for a metal's p."}, "notes": ["Our DFT code projects the states on free atoms' orbitals, made orthogonal by Löwdin's method, and our own script averages over energy, so counts and shares are approximate.", "A shell's centre is the mean energy of the middle 80% of its filled states, over all its element's atoms, and its marks are the means around their 10% and 90% points. Its count includes its share of the bonds, so a formally empty shell has one too.", "Energies are from the Fermi level, and states are counted down to −12 eV, or −17 for Y 4d and Nb 4d. A shell may have gaps between its marks, so its centre is a mean and needn't be a level. Weight in a distant band can pull a mark far out, and the centre too.", "Densities of states are of both spins, and are converged to about 5%, except beside narrow peaks and in dips. Those at the Fermi level are averaged over about 0.1 eV, so beside a steep edge they take in its tail.", "The rest of the states lies in shells that aren't named, such as most elements' outer s, or in no orbital, as between the atoms. Most metals' empty p shells aren't projected on, so their neighbours' counts and shares take in part of that weight.", "The d shell of Y is wide enough to take in part of the neighbours' states, so its weight in the filled states and at the Fermi level can be too high."], "values": {"filled_shells": {"Y 4d": {"electrons_per_atom": 1.9, "centre_eV": -1.96, "lower_mark_eV": -3.6, "upper_mark_eV": -0.4}, "Nb 4d": {"electrons_per_atom": 4.1, "centre_eV": -2.32, "lower_mark_eV": -3.9, "upper_mark_eV": -0.4}, "Ru 4d": {"electrons_per_atom": 7.4, "centre_eV": -2.37, "lower_mark_eV": -3.7, "upper_mark_eV": -0.9}}, "states_at_the_fermi_level_per_eV_per_atom": 0.76, "mean_states_per_eV_per_atom_in_ranges_from_the_fermi_level": {"−1.5 to 0 eV": 0.88, "−0.3 to 0 eV": 0.77, "0 to 0.3 eV": 0.76, "0 to 1.5 eV": 0.88}, "shares_at_the_fermi_level_percent": {"Y 4d": 31, "Ru 4d": 28, "Nb 4d": 26, "the rest": 15}, "states_at_the_fermi_level_per_eV_per_atom_of_its_element": {"Y 4d": 0.58, "Nb 4d": 1.0, "Ru 4d": 0.53}}, "structure": {"cell": {"a": 3.926, "b": 5.806, "c": 9.243}, "sites": [["Y", "4i", 0, 0, 0.295], ["Nb", "2b", 0, 0.5, 0.5], ["Ru", "4g", 0, 0.2732, 0]], "relaxed_in": "r²SCAN", "starting_structure": "a calculated one from the Alexandria database"}, "ground_state": {"method": "r²SCAN", "program": "our DFT code", "energy_above_hull_meV_per_atom": 11, "magnetic_order": "none"}, "notes_on_the_results": {"notes": ["Within 1.5 eV of the Fermi level the density of states, per eV and atom and averaged over about 0.1 eV, is highest (1.23) at −1.10 eV. Within 1.5 eV of the Fermi level it is lowest (0.64) at +0.40 eV."]}, "run_times": {"this_property": ["Our DFT code, r²SCAN single point with density of states (5 atoms, 11×11×11 k-mesh, 20×20×20 k-mesh for the density of states): 23 s on 16 vCPUs (AMD EPYC)."]}}